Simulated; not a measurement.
{"film": "amorphous In–Ga–Zn oxide (In:Ga:Zn = 2:1:2)", "defect": "an added H₂ molecule", "series": "H₂ molecules in amorphous In–Ga–Zn oxide (In:Ga:Zn = 2:1:2), from site to site", "method": "Plane-wave PAW DFT in our DFT code, at the one k-point (¼, ¼, ¼) and at the film's own fixed lattice. r²SCAN found the structures, with the middle of a smooth cutoff at 330 eV in the searches and then at 540 eV. HSE06, DD-PBE0 and HISS are single points at those structures, at 510 eV. DD-PBE0 has 1/ε∞ = 0.265 of exact exchange, by the film's calculated ε∞, and HISS is a double range-separated hybrid. An even number of electrons was relaxed without spin, and then tested for a lower magnetic state in r²SCAN, but in the hybrids only at saddles with a narrow gap. \"HSE06, relaxed\" is no single point, but has each structure converged again in HSE06. At each charge DFT relaxed starting structures about the site, and for a full shell that stayed there a learned potential proposed more. The lowest form at the site was taken, which needn't be the lowest in the cell. Where hops were searched, it then settled, step by step, into any lower minimum that it reaches with its electrons kept, either over less than 0.2 eV or, if that minimum is no hop away, by a way no higher than its lowest hop. Values are for the settled form unless they say otherwise. Only intact H₂ was searched, and a split pair may lie lower. Its turning is treated as a harmonic vibration, which is crude in a wide void. A formation energy has the Fermi level at the conduction edge, counts O from ½O₂ and H from ½H₂ at rest, and has Kumagai and Oba's correction for a charge's images. A level (q/q′) is the Fermi level at which those charges tie. Levels are counted from the same method's conduction edge in the perfect cell, with its atoms at rest, so a negative one is in the gap and a positive one in the band. That edge is at Γ, from a 2×2×2 mesh. Electrons that spread over more than a quarter of the atoms are the band's, and give no value. Atoms' shares and charges, lengths and harmonic wavenumbers are r²SCAN's. A free energy adds the ideal gas and three modes for each atom that comes or goes, and no other change in the film's vibrations or edges. To see whether the glass itself had relaxed, each full shell's form was undone, with any missing O put back in the best of up to 25 holes. A form one hop away wasn't, and may include such a gain. It's the end of one of the lowest few hops, and others may end lower. In, Ga and Zn count as bonded to O within 2.65, 2.35 and 2.5 Å, and to H within 2.45, 2.2 and 2.25. A bond to O is broken or made if it passes that by 0.15 Å on both sides. Coordinates are in Å from the O, the vacant site, the H or the middle of two H.", "film's_making": "The film is modelled by 7 cubic, periodic and stoichiometric cells of 161 atoms, with no surface and no hydrogen of their own. A learned potential cooled each from a melt, at 10 K/ps from 1,900 to 700 K, at no pressure. 1 more of this film's cells was dropped for beginning to crystallise. r²SCAN relaxed the cells to zero pressure, though a cube keeps a shear stress of about 1 GPa, and aged them: it put a vacancy (neutral, and +2) or a proton at each O, or a hydride beside each metal atom, relaxed, undid that and relaxed again, and kept any form that was over 0.04 eV lower with no O–O or metal–metal bond. A wider search can still find lower ones. A sputtered or ALD film isn't made so, and its structure may differ.", "known_errors": "At 34 sites r²SCAN's search was repeated with twice the effort and another seed. Of their 60 forms, 49 kept their energy within 0.05 eV. Seven came out lower, by up to 0.4 eV (about 30% of r²SCAN's gap), and four higher, by up to 0.75. Forms in five compositions were relaxed again in cells eight times as large, in r²SCAN at the lower cutoff and with no new search. Some bare vacancies then gave their electrons to the band, and fell by 0.4 to 1.5 eV (30% of r²SCAN's gap or more), so the small cell can hold forms that a film wouldn't. They were all three neutral ones whose filled level lay within 0.3 eV of the conduction edge, three of 13 from there to 0.7, and seven of nine at +1 within 0.6, but none of 13 deeper forms. With electrons kept at the defect, 39 levels moved by 0.05 eV (root mean square; 4% of that gap), and 81 formation energies by 0.06, but 20 others, in which more than five atoms move over 0.5 Å, by 0.18 (15%). At the same structures, 16 r²SCAN levels differed in VASP by 0.04 eV, and 40 formation energies by 0.07 (root mean squares; 3 and 5% of the gap). From each method's conduction edge, 29 levels lay on average 0.57 eV higher in r²SCAN than in the RPA with G₀W₀'s edge, and 0.40 higher in HSE06 (19 and 14% of G₀W₀'s gap). DD-PBE0's and HISS's differed from the RPA's by 2 and 5% of it (root mean squares), though their gaps are 17% wider.", "lab_check": "We found no measured energy of H₂ in such a film, so that is unchecked. In crystalline ZnO, r²SCAN's harmonic H–H stretch was 1.4% under the one that measured lines imply.", "cell": {"atoms": "In28 Ga14 Zn28 O91", "side_Å": 12.69, "film's_density_g/cm³": 6.03}, "site": "cell 7, site 152, an O that was chosen beside its cell's widest void", "cell's_gap_eV": {"r²SCAN": 1.11, "HSE06": 2.23, "DD-PBE0": 3.07, "HISS": 3.14, "HSE06, relaxed": 2.27}, "charges": [{"charge": "0", "starting_structures": "33, of which 2 went to another place or bonding", "hydrogen_is": "H₂", "hydrogen": [{"nearest_O_Å": 2.195, "other_H_Å": 0.754, "Bader_charge_e": -0.01}, {"nearest_O_Å": 2.425, "other_H_Å": 0.754, "Bader_charge_e": -0.01}], "from_the_chosen_site_Å": 2.44, "film's_change": {"furthest_move": "O by 0.12 Å"}, "atoms_within_3.5_Å_xyz": "H -0.16 -0.34 0.00; H 0.16 0.34 0.00; O -1.09 -2.29 -0.39; O 0.14 2.33 -1.39; In -1.20 1.60 1.85; Zn -2.08 -1.26 -1.61; O 0.69 2.32 1.62; O 2.16 -0.18 -2.01; O 2.51 -0.34 1.61; Zn 2.80 -1.10 -0.11; O -0.13 0.06 3.02; Zn -1.69 2.01 -1.53; Ga 1.50 1.59 -2.34; Ga 1.29 -1.12 2.76; O -2.97 0.46 -1.37; In -1.28 -2.66 1.58; O 2.62 2.23 -0.54", "H's_wavenumbers_cm⁻¹": [4198, 623, 520, 420, 326, 230], "formation_energy_eV": {"r²SCAN": 0.05, "HSE06": 0.14, "DD-PBE0": 0.13, "HISS": 0.06, "HSE06, relaxed": 0.15}, "a_lower_form_one_hop_away": {"hop": "from H₂ to one H on metal and a hydroxyl", "barrier_in_r²SCAN_eV": 0.65, "formation_energy_eV": {"r²SCAN": 0.0, "HSE06": -0.01, "DD-PBE0": -0.03, "HISS": -0.06, "HSE06, relaxed": -0.01}}, "to_add_for_a_free_energy_eV": {"for its H, against 0.05 bar of H₂": {"100 °C": 0.59, "250 °C": 0.79, "400 °C": 1.0}}}], "note_on_the_runs": "A run of rough relaxations has up to four, with the time of all and the steps of the longest.", "run_times": ["rough r²SCAN relaxations of a search, in our DFT code, 10 runs (161 to 163 atoms): 87 to 480 s each on 8 vCPUs (AMD EPYC).", "relaxations with a learned potential, and not DFT (163 atoms): 7 s on one shared H100.", "r²SCAN relaxation and single point, in our DFT code (163 atoms): 202 s on 8 vCPUs (Intel Xeon).", "single points in HSE06, DD-PBE0, HISS, with the search for lower states, in our DFT code, 2 runs (161 to 163 atoms): 41 to 53 s each on one H200.", "HSE06 relaxation and single point, in our DFT code, 2 runs (161 to 163 atoms): 20 to 22 s each on one H200.", "r²SCAN force constants by finite differences, in our DFT code (163 atoms): 321 s on 8 vCPUs (AMD EPYC).", "the molecule H₂ in each method, in our DFT code (2 atoms): 104 s on one H200.", "rough r²SCAN relaxations of a search, in our DFT code (161 atoms): 15 s on one H100.", "r²SCAN relaxation and single point, in our DFT code (161 atoms): 20 s on one H200.", "single points in r²SCAN, HSE06, DD-PBE0, HISS, with the search for lower states, in our DFT code (161 atoms): 128 s on one H200.", "single points in HSE06, with the search for lower states, in our DFT code (161 atoms): 36 s on one H200."]}